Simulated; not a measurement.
{"formula": "RuP4", "space_group": "P-1", "property": "relaxed structure and ground state", "method": {"name": "rev-vdW-DF2", "program": "VASP 6.6.1", "in_general": "The crystal is relaxed with density functional theory in VASP, a plane-wave PAW code, using rev-vdW-DF2, a nonlocal van der Waals functional, with spin. DFT starts from a learned potential's guess (PET-MAD or PET-OMat) where that lies near the starting structure, and from the starting structure too where the guess goes far. A few collinear magnetic orders are tried wherever a moment survives, and the relaxation keeps the starting symmetry unless such an order lowers it. All this is at 0 K, for perfectly ordered crystals, without zero-point energy, spin–orbit coupling or a Hubbard U. VASP gives the energies, forces and stresses, and our own optimiser moves the atoms and the cell, with the stress corrected for the finite cutoff."}, "values": {"volume_Å3_per_atom": 15.69, "density_g_per_cm3": 4.76, "formation_energy_eV_per_atom": -0.473, "band_gap_eV": 1.05, "least_direct_gap_eV": 1.25, "magnetic_order": "none"}, "structure": {"cell": {"a": 4.738, "b": 7.179, "c": 7.564, "alpha": 111.1, "beta": 90.38, "gamma": 100.49}, "sites": [["Ru", "1a", 0, 0, 0], ["Ru", "2i", 0.0586, 0.6264, 0.3286], ["P", "2i", 0.1761, 0.1621, 0.7852], ["P", "2i", 0.2041, 0.7038, 0.8755], ["P", "2i", 0.2722, 0.4267, 0.4513], ["P", "2i", 0.3394, 0.9137, 0.562], ["P", "2i", 0.391, 0.1677, 0.2307], ["P", "2i", 0.4009, 0.6317, 0.1002]], "relaxed_in": "rev-vdW-DF2", "starting_structure": "a measured one from the Crystallography Open Database", "before_relaxation": {"space_group": "P-1", "cell": {"a": 4.713, "b": 7.145, "c": 7.519, "alpha": 111.08, "beta": 90.35, "gamma": 100.48}, "sites": [["Ru", "1a", 0, 0, 0], ["Ru", "2i", 0.0583, 0.6206, 0.3286], ["P", "2i", 0.178, 0.1622, 0.7852], ["P", "2i", 0.2048, 0.7039, 0.8751], ["P", "2i", 0.2729, 0.4271, 0.4511], ["P", "2i", 0.3405, 0.9144, 0.563], ["P", "2i", 0.3914, 0.1679, 0.2315], ["P", "2i", 0.4021, 0.6317, 0.099]]}}, "measured": ["Measured at an unlisted temperature: a = 4.713 Å, b = 7.145 Å, c = 7.519 Å, α = 111.08°, β = 90.35° and γ = 100.48° (Braun and Jeitschko, Zeitschrift für anorganische und allgemeine Chemie 445, 157, 1978; COD 1534314). The relaxed volume is 1.6% larger. In the measured cell, the relaxed fractional coordinates put every atom within 0.05 Å of its measured place."], "notes_on_the_results": {"notes": ["Relaxed RuP₄: space group P-1, 15 atoms in the primitive cell, 15.69 Å³ per atom, 4.76 g/cm³", "Neighbours: Ru1 and Ru2 have 6 P at 2.33 to 2.41 Å [RuP₆ octahedron, angles 78 to 99°]. P1, P2 and P3 have 2 P at 2.17 to 2.26 Å and 2 Ru at 2.33 to 2.41 Å. P4, P5 and P6 have 3 P at 2.17 to 2.31 Å and 1 Ru at 2.34 to 2.38 Å. The shortest Ru–Ru distance is 3.66 Å.", "Formation energy: −0.473 eV per atom, from hcp Ru (space group P6_3/mmc) and black P (space group Cmce; measured enthalpies usually start from red P or else from white P, which lies higher).", "Magnetism: no moments survive from a start with parallel spins.", "Band gap (rev-vdW-DF2): 1.05 eV, indirect, from a point near k = (−0.25, 0.35, 0.24) to a point near k = (−0.18, 0.06, 0.38). At their nearest, the two edges' k-points lie 0.26 Å⁻¹ apart. The least direct gap is 1.25 eV, at a point near k = (−0.22, 0.29, 0.23). Here k is in the reciprocal axes of the conventional cell."]}, "run_times": {"this_calculation": ["VASP, rev-vdW-DF2 single point, 2 runs (15 atoms): 46 s (24 k-points, spin-polarised, light settings) and 71 s (96 k-points) on 32 vCPUs (AMD EPYC).", "The learned potential PET-OMat, finite-difference Hessian to precondition DFT's relaxation, 2 runs (15 atoms): 17 to 19 s each on 4 vCPUs (AMD EPYC).", "VASP, rev-vdW-DF2 relaxation, 2 runs (15 atoms): 1.9 min (24 k-points, 4 steps) and 3.8 min (96 k-points, 3 steps) on 32 vCPUs (AMD EPYC).", "VASP, rev-vdW-DF2 single point with band energies (15 atoms, 45 k-points, bands at 308 k-points): 3.5 min on 32 vCPUs (AMD EPYC).", "Together these used 6.0 vCPU-hours."]}}